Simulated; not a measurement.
{"formula": "AgCd2InS4", "space_group": "Cm", "property": "surface energy and band edges", "of": {"face": "(0 0 1)", "terminations": ["Cd, with S at 0.59 Å beneath it as cut", "Ag, with S at 1.41 Å beneath it as cut"]}, "method": {"name": "r²SCAN+rVV10 on a slab, with HSE06 for the band edges that are marked so", "program": "dft", "known_error": "In our tests on ten faces, ionisation energies were on average 0.4 eV off in HSE06 and 0.8 in r²SCAN, and up to 1.1 and 1.7 too low (MgO), and seven faces' affinities 0.3 and 0.4 eV off on average, and up to 0.9 and 1.2; the surface energy is untested."}, "notes": ["The cut breaks 6.5 Ag–S (2.51 to 2.60 Å) and 3.2 Cd–S (2.58 Å) bonds per nm², for the two new faces together.", "The slab's two sides differ, so its energy and stress are their means, and any pair of numbers is in the order of the terminations.", "The slab is bare and stoichiometric. A learned potential (PET-OMat) chose its cut and starting positions, from which r²SCAN+rVV10 relaxed it, with its middle held. A reconstruction may have been missed.", "The remaining notes are on the crystal's structure and ground state.", "r²SCAN+rVV10 puts Cu's and Ag's filled d levels too high, so such a compound's gap is typically 0.6 to 1.1 eV too narrow, and can close."], "structure": {"cell": {"a": 15.053, "b": 4.11, "c": 7.151, "beta": 116.96}, "sites": [["Ag", "2a", 0, 0, 0], ["Cd", "2a", 0.2413, 0, 0.5728], ["Cd", "2a", 0.7507, 0, 0.0965], ["In", "2a", 0.4919, 0, 0.5238], ["S", "2a", 0.1868, 0, 0.1893], ["S", "2a", 0.4279, 0, 0.7795], ["S", "2a", 0.6784, 0, 0.6935], ["S", "2a", 0.9433, 0, 0.2934]], "relaxed_in": "r²SCAN+rVV10", "starting_structure": "a calculated one from the Materials Project", "slab": {"atoms": 24, "thickness_A": 19.1, "surface_cell": {"a": 4.11, "b": 7.8, "gamma": 74.7}}}, "values": {"mean_surface_energy_J_per_m2": 0.53, "ionisation_energy_eV": [5.28, 4.38], "electron_affinity_eV": [4.71, 3.81], "ionisation_energy_hse06_eV": [5.71, 4.73], "electron_affinity_hse06_eV": [4.45, 3.47], "mean_tensile_surface_stress_averaged_over_directions_N_per_m": -0.3, "outer_atoms_move_out_from_slab_middle_A": [{"Cd": -0.66}, {"Ag": -0.54}]}, "ground_state": {"method": "r²SCAN+rVV10", "program": "dft", "energy_above_hull_meV_per_atom": 27, "magnetic_order": "none"}, "run_times": {"this_property": ["The learned potential PET-OMat, first guess at the structure, which DFT may not use (8 atoms): 9 s on 4 vCPUs (Intel Xeon).", "The learned potential PET-OMat, screening and relaxations of candidate slabs, 5 runs (at most 128 atoms): from 54 s (1 face) to 5.2 min (14 faces) on 16 vCPUs, summing to 10 min.", "r²SCAN+rVV10 single point, 19 runs: from 16 s (16 atoms, 96 k-points) to 3.9 min (64 atoms, 49 k-points, cell with vacuum) on 16 vCPUs, summing to 23 min.", "r²SCAN+rVV10 single point (16 atoms, 16 k-points, cell with vacuum): 18 s on 4 vCPUs (AMD EPYC).", "r²SCAN+rVV10 single point, 2 runs (8 atoms): 29 s (168 k-points) and 40 s (160 k-points) on 4 vCPUs (Intel Xeon).", "r²SCAN+rVV10 single point, 3 runs: from 15 s (16 atoms, 28 k-points, cell with vacuum) to 18 s (16 atoms, 96 k-points) on 16 vCPUs (AMD EPYC), summing to 48 s.", "r²SCAN+rVV10 relaxation in a fixed cell (16 atoms, 18 k-points, cell with vacuum, 5 steps): 61 s on 4 vCPUs (AMD EPYC).", "r²SCAN+rVV10 relaxation in a fixed cell, 3 runs (cell with vacuum): from 28 s (24 atoms, 18 k-points, 5 steps) to 81 s (64 atoms, 8 k-points, 6 steps) on 16 vCPUs (AMD EPYC), summing to 2.8 min.", "r²SCAN+rVV10 single point with band energies, 2 runs (cell with vacuum): 50 s (24 atoms, 28 k-points, bands at 32 k-points) and 2.4 min (64 atoms, 12 k-points, bands at 17 k-points) on 16 vCPUs (AMD EPYC).", "r²SCAN+rVV10 single point with band energies, 2 runs (8 atoms, bands at 1 k-point): 13 s (80 k-points) and 15 s (108 k-points) on 4 vCPUs (AMD EPYC).", "HSE06 single point, 3 runs: from 23 s (8 atoms, 80 k-points) to 3.3 min (40 atoms, 6 k-points, cell with vacuum) on 16 vCPUs (AMD EPYC), summing to 4.5 min.", "Together these used 12 vCPU-hours.", "These runs were for 7 cuts of its faces together."]}}